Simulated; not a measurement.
{"formula": "CoSb3", "space_group": "Im-3", "property": "relaxed structure and ground state", "method": {"name": "HSEsol", "program": "dft", "in_general": "The crystal is relaxed with density functional theory in a plane-wave PAW code, using HSEsol, a hybrid of PBEsol with a quarter of exact exchange at short range, with spin. DFT starts from a learned potential's guess (PET-MAD or PET-OMat) where that lies near the starting structure, and from the starting structure too where the guess goes far. A few collinear magnetic orders are tried wherever a moment survives, and the relaxation keeps the starting symmetry unless such an order lowers it. All this is at 0 K, for perfectly ordered crystals, without zero-point energy, spin–orbit coupling, a Hubbard U or long-range dispersion forces. Here r²SCAN relaxes each crystal first and searches its magnetic orders. HSEsol then relaxes it again on a coarser k-mesh, and its energy is corrected to the usual mesh by the change that r²SCAN shows between the two. In HSE06, where we tested it, that leaves an error of about 2 meV per atom in an insulator, and up to 20 in a metal. Where both functionals give a crystal no moments and a gap of over 0.15 eV, and r²SCAN shows that the coarser mesh displaces its structure, that is corrected in the same way.", "caveats": ["The hcp Co that was compared keeps the crystal's symmetry. In our tests in HSE06, a state of its d orbitals with lower symmetry lay up to 0.11 eV per atom below that, though still above fcc Co.", "If this gap lies between the filled and the empty d levels of Co, a hybrid may overstate it, since in pyrite HSE06 sets such levels over 1 eV farther apart than GW does (Zhang and Jiang, 2021, Front. Chem. 9, 747972).", "HSEsol keeps HSE06's screening length, which HSE06's authors chose partly by its agreement with 13 solids' measured band gaps, and this crystal may have been among them."]}, "notes": ["The hcp Co that was compared keeps the crystal's symmetry. In our tests in HSE06, a state of its d orbitals with lower symmetry lay up to 0.11 eV per atom below that, though still above fcc Co."], "structure": {"cell": {"a": 8.923}, "sites": [["Co", "8c", 0.25, 0.25, 0.25], ["Sb", "24g", 0, 0.1585, 0.3345]], "relaxed_in": "HSEsol", "starting_structure": "a measured one from the Crystallography Open Database", "before_relaxation": {"space_group": "Im-3", "cell": {"a": 9.035}, "sites": [["Co", "8c", 0.25, 0.25, 0.25], ["Sb", "24g", 0, 0.1602, 0.3351]]}}, "values": {"volume_Å3_per_atom": 22.2, "density_g_per_cm3": 7.93, "formation_energy_eV_per_atom": -0.173, "band_gap_eV": 0.72, "least_direct_gap_eV": 0.85, "magnetic_order": "none"}, "measured": ["Measured at an unlisted temperature: a = 9.035 Å (Acta Chemica Scandinavica A 28, 99, 1974; COD 9015513). The relaxed volume is 3.7% smaller. In the measured cell, the relaxed fractional coordinates put every atom within 0.02 Å of its measured place."], "notes_on_the_results": {"notes": ["Relaxed CoSb₃: space group Im-3, 16 atoms in the primitive cell, 22.20 Å³ per atom, 7.93 g/cm³", "Neighbours: Co has 6 Sb at 2.49 Å [octahedron, angles 86 to 94°]. Sb has 2 Co at 2.49 Å (127° apart) and 2 Sb at 2.83 and 2.95 Å.", "Formation energy: −0.173 eV per atom, from ferromagnetic fcc Co (space group Fm-3m; HSEsol puts this form 172 meV per atom lower than hcp Co) and rhombohedral Sb (space group R-3m).", "Magnetism: no moments. No lower state with moments came from a search in r²SCAN, or from a start with high spins in HSEsol.", "r²SCAN had relaxed the crystal to 23.21 Å³ per atom.", "Band gap (HSEsol): 0.72 eV, indirect, from Γ to H. The least direct gap is 0.85 eV, at Γ. If this gap lies between the filled and the empty d levels of Co, a hybrid may overstate it, since in pyrite HSE06 sets such levels over 1 eV farther apart than GW does (Zhang and Jiang, 2021, Front. Chem. 9, 747972). On this structure r²SCAN's gap is 0.53 eV, from Γ to a point near k = (0.37, 0.24, 0), and its least direct gap is 0.54 eV. Here k is in the reciprocal axes of the conventional cell."]}, "run_times": {"this_calculation": ["r²SCAN single point, 5 runs (16 atoms): from 13 s (3×3×3 k-mesh) to 34 s (6×6×6 k-mesh) on 4 vCPUs, summing to 2.2 min.", "r²SCAN relaxation (16 atoms, 4×4×4 k-mesh, 5 steps): 19 s on 16 vCPUs (Intel Xeon).", "HSEsol single point, 3 runs (16 atoms, 3×3×3 k-mesh): from 52 s to 2.2 min (spin-polarised) on 16 vCPUs (AMD EPYC), summing to 4.4 min.", "HSEsol relaxation (16 atoms, 3×3×3 k-mesh, 6 steps): 3.7 min on 16 vCPUs (AMD EPYC).", "r²SCAN single point with band energies (16 atoms, 4×4×4 k-mesh, bands at 38 k-points): 8 s on 16 vCPUs (AMD EPYC).", "r²SCAN single point with band energies, 2 runs (16 atoms, 4×4×4 k-mesh): 26 s (bands at 16 k-points) and 33 s (bands at 19 k-points) on 4 vCPUs (AMD EPYC).", "HSEsol single point with band energies (16 atoms, 4×4×4 k-mesh, bands at 3 k-points): 3.5 min on 16 vCPUs (AMD EPYC).", "Together these used 3.4 vCPU-hours."]}}